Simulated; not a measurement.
{"formula": "Mn3Au7", "space_group": "C2/m", "property": "Mössbauer parameters", "of": {"nucleus": "197Au"}, "method": {"name": "r²SCAN", "program": "dft", "known_error": "Those of linear gold(I) were 11 to 38% too small, and those of square-planar gold(III) up to 1.9 mm/s off, most of all where the measured one is near zero. These runs use the DFT code's usual PAW data, as the ground state did."}, "notes": ["The hyperfine field rests on the calculated magnetic order, leaves out its orbital and dipolar parts, which can be as large, and isn't given as a value. It has hardly been tested at this nucleus, and may be several times off.", "Spin–orbit coupling is left out, which can move the gradients at and beside Au. In our tests it moved some heavy elements' by next to nothing, and Bi's in Bi₂Se₃ by over half.", "The gradients are those of the magnetic state, whose order, uneven filling of the orbitals or slight distortion can give a site a gradient or an asymmetry that the structure's symmetry forbids.", "Where the asymmetry is near 1, the signs and Vzz's axis say little.", "The remaining notes are on the crystal's structure and ground state.", "r²SCAN can give a metal moments that are too large, or that the real one lacks, and can choose the wrong order."], "caution": "Some of these results are doubtful; see the notes after them.", "values": {"sites": {"Au1": {"isomer_shift_mm_per_s": null, "quadrupole_splitting_mm_per_s": 0.75, "Vzz_1e21_V_per_m2": 7.03, "asymmetry": 0.26, "Vzz_axis": "at 48° to its shortest bond (to Mn)", "contact_hyperfine_field_T": null}, "Au2": {"isomer_shift_mm_per_s": null, "quadrupole_splitting_mm_per_s": 0.33, "Vzz_1e21_V_per_m2": 2.85, "asymmetry": 0.81, "Vzz_axis": "at 57° to its shortest bond (to Mn)", "contact_hyperfine_field_T": null}, "Au3": {"isomer_shift_mm_per_s": null, "quadrupole_splitting_mm_per_s": -0.59, "Vzz_1e21_V_per_m2": -5.52, "asymmetry": 0.02, "Vzz_axis": "at 56° to its shortest bond (to Mn)", "contact_hyperfine_field_T": null}, "Au4": {"isomer_shift_mm_per_s": null, "quadrupole_splitting_mm_per_s": -0.48, "Vzz_1e21_V_per_m2": -4.4, "asymmetry": 0.47, "Vzz_axis": "at 46° to its shortest bond (to Au)", "contact_hyperfine_field_T": null}}}, "structure": {"cell": {"a": 14.741, "b": 4.106, "c": 5.753, "beta": 103.84}, "sites": [["Mn", "2a", 0, 0, 0], ["Mn", "4i", 0.1992, 0, 0.6118], ["Au", "2c", 0, 0, 0.5], ["Au", "4i", 0.2019, 0, 0.1184], ["Au", "4i", 0.3955, 0, 0.6898], ["Au", "4i", 0.4019, 0, 0.1939]], "relaxed_in": "r²SCAN", "starting_structure": "a calculated one from the Alexandria database"}, "ground_state": {"method": "r²SCAN", "program": "dft", "energy_above_hull_meV_per_atom": 44, "magnetic_order": "antiferromagnetic"}, "notes_on_the_results": {"notes": ["The parameters are for atoms at rest. Velocities are for the γ ray of 77.3 keV. The splitting has the sign of eQVzz, for the ground level's tabulated quadrupole moment Q of +547 mb (Stone, IAEA, INDC(NDS)-0833, 2021). A site's number counts its element's sites in the structure's order.", "At Au1 the isomer shift comes out as +1.35 mm/s.", "At Au1, a coarser mesh of k-points changes the quadrupole splitting by 0.04 mm/s.", "At Au1 the calculation gives a contact hyperfine field of zero.", "At Au2 the isomer shift comes out as +1.87 mm/s.", "At Au2, a coarser mesh of k-points changes the quadrupole splitting by 0.02 mm/s.", "At Au2 the calculation gives a contact hyperfine field of size 80.9 T.", "At Au3 the isomer shift comes out as +1.67 mm/s.", "At Au3 the calculation gives a contact hyperfine field of size 8.8 T.", "At Au4 the isomer shift comes out as +0.95 mm/s.", "At Au4, a coarser mesh of k-points changes the quadrupole splitting by 0.03 mm/s.", "At Au4 the calculation gives a contact hyperfine field of size 92.9 T.", "By Löwdin's projections in the DFT code, Au1's d orbitals hold 9.74 electrons, and dxy + dx²−y² − (dxz + dyz)/2 − dz² is 0.00, with z along the axis of Vzz; Au3's d orbitals hold 9.73 electrons, and dxy + dx²−y² − (dxz + dyz)/2 − dz² is 0.00, with z along the axis of Vzz; Au4's d orbitals hold 9.74 electrons, and dxy + dx²−y² − (dxz + dyz)/2 − dz² is −0.01, with z along the axis of Vzz. These counts move charge from anions to cations, so they compare only between sites with like neighbours, and to about 0.03 electron. A positive imbalance makes Vzz more positive, but uneven p orbitals, which aren't counted, often outweigh it.", "The isomer shift is against a source in Pt, from the density at the nucleus by a straight line that is fitted to the measured shifts of 12 sites. It misses those by nearly a fifth of their range, so the shift isn't given as a value."]}, "run_times": {"this_property": ["r²SCAN single point with electric field gradients (20 atoms, 750 k-points, spin-polarised): 7.4 min on 16 vCPUs (Intel Xeon).", "r²SCAN single point with electric field gradients on a coarser k-mesh as a check (20 atoms, 288 k-points, spin-polarised): 2.4 min on 16 vCPUs (Intel Xeon).", "r²SCAN single point (20 atoms, 288 k-points, spin-polarised): 2.3 min on 16 vCPUs (Intel Xeon).", "Together these used 3.2 vCPU-hours."]}}